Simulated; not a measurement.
{"formula": "MgNi3In2", "space_group": "Cmmm", "property": "relaxed structure and formation energy", "method": {"name": "r²SCAN", "program": "dft", "known_error": "On alloys and other crystals with few anions or none in our tests, it missed measured formation enthalpies by 0.05 eV per atom and volumes by 1.5% on average. Its competing phases and elements may have used any of our builds. Put on one zero, their energies agreed within 0.13 meV per atom in nine of ten, but about one magnetic run in fifty ended in another state."}, "notes": ["A learned potential took the relaxation's first steps, and DFT finished it. No distortion of lower symmetry was looked for, except any that an order of spins or orbitals brings, so the crystal may be unstable against one.", "The hull is built from a list of measured and predicted phases of these elements, in the same method. Most of those were relaxed by a learned potential and then loosely by DFT, which in a few left the potential's cell as it was.", "In our tests the cohesive energies of 22 transition metals missed by 0.4 eV per atom on average, and a compound carries its elements' errors in proportion.", "The states at the Fermi level are averaged over about 0.1 eV.", "A label such as Ni1 counts that element's sites, in the structure's order.", "The formation energy is relative to hcp Mg, ferromagnetic fcc Ni and tetragonal In.", "Our list of phases has no other structure of this formula, so none was compared."], "values": {"formation_energy_eV_per_atom": -0.153, "energy_above_hull_meV_per_atom": 55, "cohesive_energy_eV_per_atom": 3.56, "band_gap_eV": 0.0, "states_at_fermi_level_per_eV_per_atom": 0.51, "unenhanced_sommerfeld_coefficient_mJ_per_K2_per_mol_of_atoms": 1.19, "density_g_per_cm3": 8.12, "volume_Å3_per_atom": 14.66, "magnetic_order": "none", "dimensions_of_bonding": 3, "is_polar": false, "nearest_neighbours_Å": {"Ni–In": 2.62, "Mg–Ni": 2.67}, "neighbours": {"Mg": "8 Ni (4 at 2.67 and 4 at 2.72 Å), 4 In at 3.00 Å and 2 Mg at 3.16 Å", "Ni1": "4 In at 2.62 Å, 4 Mg at 2.67 Å and 6 Ni (4 at 3.08 and 2 at 3.16 Å)", "Ni2": "6 In (4 at 2.67 and 2 at 2.69 Å), 2 Mg at 2.72 Å and 6 Ni (2 at 2.97, 2 at 3.08 and 2 at 3.16 Å)", "In": "8 Ni (2 at 2.62, 4 at 2.67 and 2 at 2.69 Å) and 2 Mg at 3.00 Å"}, "shortest_distances_of_other_pairs_Å": {"In–In": 3.14}, "lowest_mixture_of_other_formulas": [{"formula": "NiIn", "space_group": "P6/mmm", "share_of_atoms": 0.5, "formation_energy_eV_per_atom": -0.222, "structure_is_from": "the Materials Project"}, {"formula": "MgNi2", "space_group": "P6_3/mmc", "share_of_atoms": 0.25, "formation_energy_eV_per_atom": -0.167, "structure_is_from": "the Materials Project"}, {"formula": "MgNiIn", "space_group": "Fddd", "share_of_atoms": 0.25, "formation_energy_eV_per_atom": -0.218, "structure_is_from": "Alexandria"}], "energy_above_that_mixture_meV_per_atom": 55}, "structure": {"cell": {"a": 4.299, "b": 12.96, "c": 3.158}, "sites": [["Mg", "2a", 0, 0, 0], ["Ni", "2c", 0.5, 0, 0.5], ["Ni", "4j", 0, 0.1707, 0.5], ["In", "4i", 0, 0.3385, 0]], "relaxed_in": "r²SCAN", "before_relaxation": {"source": "a calculated one from the Alexandria database", "space_group": "Cmmm", "cell": {"a": 4.34, "b": 13.088, "c": 3.207}, "sites": [["Mg", "2a", 0, 0, 0], ["Ni", "2c", 0.5, 0, 0.5], ["Ni", "4j", 0, 0.17, 0.5], ["In", "4i", 0, 0.3382, 0]]}}, "notes_on_the_results": {"notes": ["No lower state came from starting with parallel or opposed spins. The first, coarse run had moments, which died in the relaxation."]}, "run_times": {"relaxation_and_ground_state": ["The learned potential PET-OMat, first guess at the structure, which DFT may not use (6 atoms): 10 s on 4 vCPUs (Intel Xeon).", "r²SCAN single point, 11 runs: from 11 s (6 atoms, 384 k-points, spin-polarised, light settings) to 25 s (6 atoms, 960 k-points) on 4 vCPUs, summing to 2.8 min.", "r²SCAN relaxation, 3 runs (6 atoms, 6 steps): from 8 s (384 k-points, spin-polarised) to 14 s (960 k-points) on 16 vCPUs (AMD EPYC), summing to 33 s.", "r²SCAN single point with band energies (6 atoms, 486 k-points, bands at 375 k-points): 13 s on 16 vCPUs (AMD EPYC).", "Together these used 24 vCPU-minutes."]}}